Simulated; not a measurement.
{"formula": "CaRhO3", "space_group": "Pnma", "property": "magnetic ground state among collinear orders", "method": {"name": "r²SCAN", "program": "dft", "known_error": "On oxides and halides that come out as metals without a U in our tests, it told rightly whether a magnet has a net moment or is an antiferromagnet in 25 of 44, and gave moments to 32 of 38 that have no magnetic order. Its competing phases and elements may have used one too. Put on one zero, their energies agreed within 0.13 meV per atom in nine of ten, but about one magnetic run in fifty ended in another state."}, "notes": ["The moments are spins alone, and a site's is that within a sphere whose radius is about 0.4 of its atom's shortest bond. That holds only a third to three quarters of a 4d or 5d ion's spin.", "A label such as O1 counts that element's sites, in the structure's order.", "A real form can lie above another if it is made at high pressure or temperature. DFT can also misrank two forms, as r²SCAN puts rutile above anatase, and hcp Co above bcc.", "Without a U, r²SCAN can turn an insulating oxide or halide with moments into a metal.", "r²SCAN can give a metal moments that are too large, or that the real one lacks, and can choose the wrong order."], "caution": "Some of these results are doubtful; see the notes after them.", "values": {"magnetic_order": "ferromagnetic", "kind_of_order_is_decided_in_this_method": true, "net_moment_μB_per_formula_unit": 1.0, "magnetisation_T": 0.21, "site_moments_μB": {"Rh": 0.5, "O1": 0.12, "O2": 0.13}, "spin_polarisation_at_fermi_level_percent": -100, "whole_band_gap_of_the_insulating_spin_eV": 1.32, "list_of_orders": [{"order": "parallel spins", "energy_meV_per_magnetic_atom": 0}, {"order": "spins opposed in none of the Rh–Rh pairs at 3.81 Å, 1/4 at 3.85 Å and half at 5.58 Å", "energy_meV_per_magnetic_atom": 15.3}, {"order": "spins opposed in half of the Rh–Rh pairs at 3.81 Å, none at 3.85 Å and none at 5.58 Å", "energy_meV_per_magnetic_atom": 16.4}, {"order": "spins opposed in none of the Rh–Rh pairs at 3.81 Å, half at 3.85 Å and none at 5.58 Å", "energy_meV_per_magnetic_atom": 27}, {"order": "spins opposed in all of the Rh–Rh pairs at 3.81 Å, all at 3.85 Å and none at 5.58 Å (0.3 μB on Rh)", "energy_meV_per_magnetic_atom": 71}]}, "structure": {"cell": {"a": 5.58, "b": 7.618, "c": 5.296}, "sites": [["Ca", "4c", 0.0648, 0.25, 0.4816], ["Rh", "4a", 0, 0, 0], ["O", "4c", 0.465, 0.25, 0.6035], ["O", "8d", 0.1973, 0.5518, 0.6918]], "relaxed_in": "r²SCAN", "starting_structure": "a calculated one from the Materials Project"}, "ground_state": {"method": "r²SCAN", "program": "dft", "energy_above_hull_meV_per_atom": 25}, "notes_on_the_results": {"notes": ["By their coarse meshes of k-points, the list's energies can be several meV off.", "The polarisation is averaged over about 0.1 eV, and is negative since it favours the minority spin.", "The crystal lies 25 meV per atom above another structure of this formula, one from the Materials Project in space group Cmcm.", "The pairs that O bridges at over 140° are Rh–O–Rh at 3.81 Å (146°) and 3.85 Å (146°).", "This is the lowest state found from 18 collinear starts. The list's distances and energies, per Rh, are from rougher runs with fewer k-points, on the structure relaxed from parallel spins. With the two compared states relaxed and with the full k-points, the best other state of short period (spins opposed in none of the pairs at 3.81 Å, half at 3.85 Å and all at 5.58 Å) lies 28 meV per Rh higher. An order that turns over less often, as with two layers up and two down, lies closer to parallel spins, at +14.1 meV per Rh with the full k-points, but isn't counted as the best other state. At least one more order whose period is longer than the shortest in its direction lies closer too, and isn't counted either. The list leaves out further states, from +27 up.", "It is a half-metal, with its gap in the majority spin.", "The ground state leaves out spin–orbit coupling, which is strong on Rh, and can change or remove the moments, and with them the order and any gap."]}}